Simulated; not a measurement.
{"formula": "PdP2", "space_group": "C2/c", "property": "Raman spectrum", "method": {"name": "harmonic modes at Γ, from force constants, Born charges and Raman tensors by perturbation theory in r²SCAN, with Placzek's formula for a powder's areas at 532 nm and 300 K, off resonance", "program": "The DFT code, with our own scripts for the modes, their symmetries and their areas", "known_error": "In our tests on 40 insulators, half of 110 measured Raman lines were met within 1.4%, and nine in ten within 7%; the line of largest area was the one that is measured strongest in 8 of 10 crystals (whose spectra we took from memory), and no efficiency was set against a measured one."}, "notes": ["Strongest means of largest area. Widths aren't calculated, and a narrow line may stand taller.", "Only a few kinds of bond are examined in naming a mode's motion, so it may also stretch others."], "caution": "Some of these results are doubtful; see the notes after them.", "structure": {"cell": {"a": 6.894, "b": 5.864, "c": 5.887, "beta": 121.67}, "sites": [["Pd", "4c", 0.25, 0.25, 0], ["P", "8f", 0.1862, 0.1241, 0.334]], "relaxed_in": "r²SCAN", "starting_structure": "a calculated one from the Materials Project"}, "values": {"lines_allowed_by_symmetry": 6, "strongest_line_cm-1": 363, "strongest_line_percent_of_area": 41, "strongest_line_efficiency_1e-9_per_cm_per_sr": 11000, "total_efficiency_1e-9_per_cm_per_sr": 26000, "lines": [{"frequency_cm-1": 225, "symmetry": "Bg", "area_percent_of_strongest": 6, "kinetic_energy_and_motion": "P 100%"}, {"frequency_cm-1": 363, "symmetry": "Ag", "area_percent_of_strongest": 100, "kinetic_energy_and_motion": "P 100%; stretches Pd–P"}, {"frequency_cm-1": 432, "symmetry": "Bg", "area_percent_of_strongest": 10, "kinetic_energy_and_motion": "P 100%; stretches Pd–P"}, {"frequency_cm-1": 442, "symmetry": "Ag", "area_percent_of_strongest": 9, "kinetic_energy_and_motion": "P 100%; stretches P–P"}, {"frequency_cm-1": 460, "symmetry": "Ag", "area_percent_of_strongest": 95, "kinetic_energy_and_motion": "P 100%; stretches P–P"}, {"frequency_cm-1": 462, "symmetry": "Bg", "area_percent_of_strongest": 23, "kinetic_energy_and_motion": "P 100%; stretches P–P"}], "optical_modes_by_where_symmetry_allows_them": {"Raman": "3Ag + 3Bg", "infrared": "5Au + 4Bu"}, "mean_electronic_permittivity": 18.5}, "ground_state": {"method": "r²SCAN", "program": "dft", "energy_above_hull_meV_per_atom": 0, "magnetic_order": "none"}, "notes_on_the_results": {"notes": ["The line at 460 cm⁻¹ is 95% as strong as the strongest, so a small error could make them change places.", "In the vibration at 363 cm⁻¹, with the largest move of an atom taken as 0.1 Å, the first-order changes of length include +0.02 to +0.06 Å for P–P (2.21 to 2.23 Å long) and −0.10 to +0.06 Å for Pd–P (2.35 Å long).", "With a least direct gap of only 0.94 eV in r²SCAN, the Raman strengths are rough, and in our test a gap of 1.2 eV gave ZnO the wrong strongest line. They grow fast as a gap narrows, so any error in the gap shows in them, and a laser of 2.33 eV that is near the real gap, or above it, gives other strengths, by resonance.", "A separate calculation of its harmonic spectrum, by frozen waves, found no imaginary mode at its own wavevectors.", "The remaining notes are on the crystal's structure and ground state.", "At its size, the gap in r²SCAN is typically 20 to 40% too narrow, by our tests, and can be under half the real one."]}, "run_times": {"this_property": ["r²SCAN DFPT Γ-point phonons, permittivity and Born charges with their ground state (6 atoms, 216 k-points, 405-point k-mesh for the density and further k-points of its own for the field's response): 43 s on 16 vCPUs (AMD EPYC).", "r²SCAN DFPT Raman tensors and χ⁽²⁾ with their ground state (6 atoms, 100 k-points, 567-point k-mesh for the density and further k-points of its own for the field's response): 7.8 min on 16 vCPUs (AMD EPYC).", "Together these used 2.3 vCPU-hours."]}}